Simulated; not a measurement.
{"formula": "VMo4Al", "space_group": "C2/m", "property": "plasma frequency and Fermi velocity", "method": {"name": "r²SCAN", "program": "The DFT code and BoltzTraP2 26.3.1", "known_error": "In our tests on 28 metals, its plasma frequencies missed the measured ones by 13% in the median and were mostly too high, most of all in the magnets Fe and FeSn, at 1.7 and 2.6 times the measured."}, "notes": ["BoltzTraP2 interpolated the bands from 4606 irreducible k-points. The sums over the Fermi surface are at 300 K, without spin–orbit coupling. The plasma frequency is Drude's, unscreened. All electrons are taken to have one mean free path λ, which isn't calculated. Correlations that make electrons heavier are left out."], "structure": {"cell": {"a": 9.705, "b": 3.118, "c": 6.308, "beta": 108.74}, "sites": [["V", "2a", 0, 0, 0], ["Mo", "4i", 0.3244, 0, 0.6704], ["Mo", "4i", 0.3348, 0, 0.1601], ["Al", "2c", 0, 0, 0.5]], "relaxed_in": "r²SCAN", "starting_structure": "a calculated one from the Alexandria database"}, "values": {"plasma_frequency_eV": 3.57, "rms_fermi_velocity_1e5_m_per_s": 3.28, "resistivity_times_mean_free_path_1e-16_ohm_m2": 13.9, "lowest_plasma_frequency_eV": 3.24, "highest_plasma_frequency_eV": 3.8, "resistivity_times_mean_free_path_along_best_axis_1e-16_ohm_m2": 12.1, "resistivity_times_mean_free_path_along_worst_axis_1e-16_ohm_m2": 16.2}, "ground_state": {"method": "r²SCAN", "program": "dft", "energy_above_hull_meV_per_atom": 103, "magnetic_order": "none"}, "notes_on_the_results": {"notes": ["The plasma frequency is 3.80 eV along b, 3.63 at 9° from c and 3.24 at 9° from the normal to the bc plane, with a root mean square of 3.57. On their own k-mesh, these sums have 0.68 states per eV and atom at the Fermi level.", "The resistivity times λ is 12.1 × 10⁻¹⁶ Ω m² along b, 13.9 at 2° from the normal to the ab plane and 16.2 at 2° from a, with a harmonic mean of 13.9."]}, "run_times": {"this_property": ["r²SCAN single point with band energies, 9 runs (6 atoms, 540 k-points): from 7 s (bands at 320 k-points) to 21 s (bands at 1,535 k-points) on 16 vCPUs, summing to 1.8 min.", "BoltzTraP2, band interpolation and Boltzmann transport, 3 runs (6 atoms, 6 bands): from 5 s (262 irreducible k-points) to 10 s (1,690 irreducible k-points) on 4 vCPUs (AMD EPYC), summing to 21 s.", "BoltzTraP2, band interpolation and Boltzmann transport (6 atoms, 6 bands, 4,606 irreducible k-points): 63 s on 32 vCPUs (AMD EPYC).", "Together these used 63 vCPU-minutes."]}}